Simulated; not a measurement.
{"formula": "SrIr2Ga9", "space_group": "P6/mmm", "property": "orbital make-up of the electronic states", "method": {"name": "r²SCAN, with Löwdin's projections of the states", "program": "our DFT code", "known_error": "In our tests on 61 crystals, our DFT code and VASP agreed within 0.05 eV on a centre and 1 point on a share nine times in ten, but another choice of orbitals often changes a share by 10 to 60% of itself, and typically moves a centre by 0.1 eV, or by 0.3 for an early metal's d and 0.7 for a metal's p."}, "notes": ["Our DFT code projects the states on free atoms' orbitals, made orthogonal by Löwdin's method, and our own script averages over energy, so counts and shares are approximate.", "A shell's centre is the mean energy of the middle 80% of its filled states, over all its element's atoms, and its marks are the means around their 10% and 90% points. Its count includes its share of the bonds, so a formally empty shell has one too.", "Energies are from the Fermi level, and states are counted down to −12 eV, or −17 for Ga 4s and Ga 4p. A shell may have gaps between its marks, so its centre is a mean and needn't be a level. Weight in a distant band can pull a mark far out, and the centre too.", "Densities of states are of both spins, and are converged to about 5%, except beside narrow peaks and in dips. Those at the Fermi level are averaged over about 0.1 eV, so beside a steep edge they take in its tail.", "The rest of the states lies in shells that aren't named, such as most elements' outer s, or in no orbital, as between the atoms. Most metals' empty p shells aren't projected on, so their neighbours' counts and shares take in part of that weight.", "The empty d shell of Sr is projected on for the shares, and not for the counts.", "The d shell of Sr is wide enough to take in part of the neighbours' states, so its weight at the Fermi level can be too high.", "These states are calculated without spin–orbit coupling, which would split Ir 5d."], "structure": {"cell": {"a": 8.127, "c": 3.931}, "sites": [["Sr", "1a", 0, 0, 0], ["Ir", "2c", "1/3", "2/3", 0], ["Ga", "3f", 0.5, 0, 0], ["Ga", "6m", 0.2033, 0.4066, 0.5]], "relaxed_in": "r²SCAN", "starting_structure": "a calculated one from the Alexandria database"}, "values": {"filled_shells": {"Ir 5d": {"electrons_per_atom": 8.0, "centre_eV": -3.99, "lower_mark_eV": -6.2, "upper_mark_eV": -1.8}, "Ga 4s": {"electrons_per_atom": 1.1, "centre_eV": -6.86, "lower_mark_eV": -10.3, "upper_mark_eV": -2.9}, "Ga 4p": {"electrons_per_atom": 2.1, "centre_eV": -4.08, "lower_mark_eV": -8.9, "upper_mark_eV": -1.1}}, "states_at_the_fermi_level_per_eV_per_atom": 0.14, "mean_states_per_eV_per_atom_in_ranges_from_the_fermi_level": {"−1.5 to 0 eV": 0.29, "−0.3 to 0 eV": 0.16, "0 to 0.3 eV": 0.13, "0 to 1.5 eV": 0.34}, "shares_at_the_fermi_level_percent": {"Ga 4p": 63, "Ir 5d": 15, "Ga 4s": 10, "Sr 4d": 8, "the rest": 4}, "states_at_the_fermi_level_per_eV_per_atom_of_its_element": {"Sr 4d": 0.14, "Ir 5d": 0.13, "Ga 4s": 0.019, "Ga 4p": 0.12}}, "ground_state": {"method": "r²SCAN", "program": "our DFT code", "energy_above_hull_meV_per_atom": 35, "magnetic_order": "none"}, "notes_on_the_results": {"notes": ["Within 1.5 eV of the Fermi level the density of states, per eV and atom and averaged over about 0.1 eV, is highest (0.59) at +1.25 eV. Within 1.5 eV of the Fermi level it is lowest (0.13) at +0.20 eV."]}, "run_times": {"this_property": ["Our DFT code, r²SCAN single point with density of states, 2 runs (12 atoms, 225 k-points, 1,700-point k-mesh for the density of states): 18 to 21 s each on 16 vCPUs (AMD EPYC).", "Of these, the runs added for the analysis of the shells (methods run: r²SCAN) used 4.8 vCPU-minutes.", "Of these, the runs added for the analysis of the Fermi level (methods run: r²SCAN) used 5.6 vCPU-minutes.", "A calculation may also rest on runs that weren't added for it."]}}